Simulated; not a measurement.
{"formula": "YScTe2", "space_group": "R3m", "property": "electric field gradients and quadrupole couplings", "method": {"name": "r²SCAN+rVV10", "program": "dft", "known_error": "In our tests on 74 crystals, none a known magnet or with a U, 83 quadrupole couplings lay typically 10% from the measured ones, but small ones can be far off, and in four salts with nearly degenerate d orbitals Fe's Mössbauer splittings were mostly 1.6 to 3 times too large."}, "notes": ["The gradients are for atoms at rest. Vzz is the tensor's principal value of largest size. A coupling is the size of eQVzz/h, for the isotope's tabulated quadrupole moment Q (Stone, IAEA, INDC(NDS)-0833, 2021). A site's number counts its element's sites in the structure's order.", "Spin–orbit coupling is left out, which can move the gradients at and beside Te. In our tests it moved some heavy elements' by next to nothing, and Bi's in Bi₂Se₃ by over half.", "The gradients are those of the magnetic state, whose order, uneven filling of the orbitals or slight distortion can give a site a gradient or an asymmetry that the structure's symmetry forbids. Where it makes a site's atoms differ, the largest is given. An NQR line leaves out the hyperfine field of that order, which would split it."], "caution": "Some of these results are doubtful; see the notes after them.", "structure": {"cell": {"a": 4.118, "c": 22.107}, "sites": [["Y", "3a", 0, 0, 0], ["Sc", "3a", 0, 0, 0.1732], ["Te", "3a", 0, 0, 0.5798], ["Te", "3a", 0, 0, 0.7585]], "relaxed_in": "r²SCAN+rVV10", "starting_structure": "a calculated one from the Alexandria database"}, "values": {"sites": {"Y": {"Vzz_1e21_V_per_m2": -0.38, "asymmetry": 0.0}, "Sc": {"Vzz_1e21_V_per_m2": -0.79, "asymmetry": 0.0, "Vzz_axis": "along c", "isotope": "45Sc", "quadrupole_coupling_size_MHz": 4.22, "highest_NQR_line_MHz": 0.904}, "Te1": {"Vzz_1e21_V_per_m2": 1.17, "asymmetry": 0.0}, "Te2": {"Vzz_1e21_V_per_m2": 1.72, "asymmetry": 0.0}}}, "ground_state": {"method": "r²SCAN+rVV10", "program": "dft", "energy_above_hull_meV_per_atom": 26, "magnetic_order": "antiferromagnetic", "kind_of_order_is_decided_in_this_method": false}, "notes_on_the_results": {"notes": ["At Y, Te1 and Te2, a coarser mesh of k-points may change the gradient by up to a quarter, or by 0.04 × 10²¹ V/m² where it is small.", "The remaining notes are on the crystal's structure and ground state.", "Another structure of this formula, one from OQMD in space group P-3m1, lies 12 meV per atom below the crystal.", "The magnetic order is undecided, since the lowest states are too close to rank with confidence. Only some starts reach its moments, and DFT often gives such a metal moments that the real one lacks, so this one's may not be real."]}, "run_times": {"this_property": ["r²SCAN+rVV10 single point with electric field gradients, 2 runs (8 atoms, spin-polarised): 64 s (1,024 k-points) and 2.0 min (2,000 k-points) on 16 vCPUs (AMD EPYC)."]}}